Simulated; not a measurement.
{"formula": "Cs4Zn2PbGe", "space_group": "Amm2", "property": "spin–orbit splittings at the band edges", "method": {"name": "r²SCAN with spin–orbit coupling", "program": "dft", "known_error": "In our tests on 11 semiconductors with no atom heavier than tellurium, r²SCAN's split-off energies were typically 5% under the measured ones (in Carrier and Wei, arXiv:cond-mat/0403409), while its gaps are usually too narrow, and its spin splittings have had only one test against measurement (Sakano et al., arXiv:1205.3005)."}, "notes": ["The bands, and so the gap, were made self-consistent with spin–orbit coupling, with no atom moved.", "Coordinates of k are in the reciprocal axes of the conventional cell."], "caution": "The crystal's structure or ground state is in some doubt; see the notes after the results.", "structure": {"cell": {"a": 6.903, "b": 11.941, "c": 8.133}, "sites": [["Cs", "4d", 0, 0.1613, 0], ["Cs", "4e", 0.5, 0.1689, 0.3134], ["Zn", "4c", 0.2752, 0, 0.6793], ["Pb", "2a", 0, 0, 0.4502], ["Ge", "2b", 0.5, 0, 0.9025]], "relaxed_in": "r²SCAN", "starting_structure": "a calculated one from the Open Quantum Materials Database"}, "values": {"r²SCAN_gap_without_the_coupling_eV": 0.63, "r²SCAN_gap_with_the_coupling_eV": 0.6, "valence_top_at": "near k = (0, 0.04, 0)", "conduction_bottom_at": "Γ", "valence_spin_splitting_meV": 12, "valence_spin_splitting_coefficient_α_eV_Å": 0.29, "conduction_spin_splitting_meV": 0, "conduction_spin_splitting_coefficient_α_eV_Å": 0.07}, "ground_state": {"method": "r²SCAN", "program": "dft", "energy_above_hull_meV_per_atom": 0, "magnetic_order": "none"}, "notes_on_the_results": {"notes": ["Without the coupling, neither edge is a threefold level that lies clear of the other bands, so no split-off energy is given.", "Spins at the valence edge: the band's two branches lie 12 meV apart. The edge lies 0.022 Å⁻¹ from Γ, where time reversal makes them meet, and 2.1 meV higher than the band there. Near Γ they part by 2αk, with a linear coefficient α of 0.29 eV Å along [0 1 0] and next to nothing across it. The spins keep mostly to one axis, along [1 0 0]. Their component along it makes up 99% of their squared length, with each direction of k weighted by its splitting squared. Rashba's pattern makes up 60% of the spins' squared length, with the same weights.", "Spins at the conduction edge: the band's two branches lie within 1 meV of each other. Near Γ they part by 2αk, with a linear coefficient α of 0.07 eV Å along [1 0 0], under 0.05 along [0 1 0], and next to nothing at right angles to both. The spins circle round the point at right angles to k, in Rashba's pattern. Their component along any one axis makes up at most 83% of their squared length, with each direction of k weighted by its splitting squared. Rashba's pattern makes up 87% of the spins' squared length, with the same weights.", "The remaining notes are on the crystal's structure and ground state.", "Spin–orbit coupling narrows the gap in r²SCAN little, if at all. In our tests on such compounds of Pb, Bi or Po, that gap was typically 20 to 30% narrower than HSE06's, which may itself be too wide."]}, "run_times": {"this_property": ["r²SCAN+SOC single point with band energies (8 atoms, 48 k-points, with a search for the band edges over many further k-points): 33 s on 16 vCPUs (AMD EPYC)."]}}